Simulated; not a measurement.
{"formula": "LaAgTe2", "space_group": "P2_1/c", "property": "effective masses", "method": {"name": "r²SCAN+rVV10 without spin–orbit coupling or phonons, as the bare bands' conductivity masses, averaged over each edge's carriers at 300 K", "program": "The DFT code and BoltzTraP2 26.3.1", "known_error": "In our tests against HSE06 with spin–orbit coupling, r²SCAN's mean masses were 8% off for the electrons of 12 semiconductors and 13% off for the holes of nine, which were mostly too light."}, "notes": ["A carrier's mass is the harmonic mean over directions.", "The distance to the next band is the least at one k-point, among the states within 0.1 eV of the edge.", "Spin–orbit coupling on its heavy atoms can change the masses markedly.", "Coordinates of k are in the reciprocal axes of the conventional cell.", "The remaining notes are on the crystal's structure and ground state.", "r²SCAN+rVV10 puts Cu's and Ag's filled d levels too high, so such a compound's gap is typically 0.6 to 1.1 eV too narrow, and can close.", "With spin–orbit coupling a gap in r²SCAN+rVV10 is usually too narrow, so it needn't be nearer the real one than the gap without."], "caution": "Some of these results are doubtful; see the notes after them.", "structure": {"cell": {"a": 8.012, "b": 8.716, "c": 8.476, "beta": 114.6}, "sites": [["Ag", "4e", 0.2428, 0.2151, 0.3436], ["La", "4e", 0.2474, 0.631, 0.5131], ["Te", "4e", 0.0563, 0.5714, 0.7833], ["Te", "4e", 0.4756, 0.1723, 0.1693]], "relaxed_in": "r²SCAN+rVV10", "starting_structure": "a calculated one from the Alexandria database"}, "values": {"electron_mass_mₑ": 1.2, "electron_masses_by_direction_mₑ": {"at 2° from a": 0.78, "along b": 1.1, "at 2° from the normal to the ab plane": 2.5}, "electron_density_of_states_mass_mₑ": 2.5, "effective_density_of_conduction_states_at_300_K_per_cm3": 1e+20, "conduction_bottom_at": "near k = (0.53, 0, −0.2)", "distance_to_the_next_conduction_band_eV": 0.0, "hole_mass_mₑ": 0.72, "hole_masses_by_direction_mₑ": {"at 7° from [10−1]": 0.38, "along b": 1.0, "at 11° from [101]": 1.7}, "hole_density_of_states_mass_mₑ": 1.3, "effective_density_of_valence_states_at_300_K_per_cm3": 3.9e+19, "valence_top_at": "near k = (0, 0, 0.13)", "distance_to_the_next_valence_band_eV": 0.02}, "ground_state": {"method": "r²SCAN+rVV10", "program": "dft", "energy_above_hull_meV_per_atom": 90, "magnetic_order": "none"}, "notes_on_the_results": {"notes": ["HSE06 puts the conduction bottom at Γ, so the electrons' masses may differ from these.", "The remaining notes are on the crystal's structure and ground state.", "Another structure of this formula, one from Alexandria in space group P2_1/c too but with its atoms arranged differently, lies 84 meV per atom below the crystal."]}, "run_times": {"this_property": ["r²SCAN+rVV10 single point with band energies, 6 runs (16 atoms, 20 k-points): from 16 s (bands at 39 k-points) to 2.1 min (bands at 320 k-points) on 16 vCPUs, summing to 6.3 min.", "r²SCAN+rVV10 single point with band energies (16 atoms, 20 k-points, bands at 2 k-points): 17 s on 4 vCPUs (Intel Xeon).", "BoltzTraP2, band interpolation and Boltzmann transport (16 atoms, 8 bands, 731 irreducible k-points): 26 s on 4 vCPUs (Intel Xeon).", "Together these used 1.7 vCPU-hours."]}}